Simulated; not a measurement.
{"formula": "Pb4Gd3BiO14", "space_group": "R-3m", "property": "relaxed structure and formation energy", "method": {"name": "r²SCAN", "program": "dft", "known_error": "On oxides and halides in our tests, it missed measured formation enthalpies by 0.07 eV per atom and volumes by 1% on average. Its competing phases and elements may have used any of our builds. Put on one zero, their energies agreed within 0.13 meV per atom in nine of ten, but about one magnetic run in fifty ended in another state."}, "notes": ["A learned potential took the relaxation's first steps, and DFT finished it. No distortion of lower symmetry was looked for, except any that an order of spins or orbitals brings, so the crystal may be unstable against one.", "The values with spin–orbit coupling rest on a further run, with no atom moved and the spins started along c. All the others leave it out. In our tests on four compounds of Pb, formation energies lay 0.12 eV per atom below measured enthalpies on average without the coupling, and 0.03 below with it.", "The hull is built from a list of measured and predicted phases of these elements, in the same method. Most of those were relaxed by a learned potential and then loosely by DFT, which in a few left the potential's cell as it was.", "Without spin–orbit coupling, which lowers free atoms of Tl, Pb, Bi and Po, the cohesive energy is too high.", "A label such as Pb1 counts that element's sites, in the structure's order.", "Our list of phases has no other structure of this formula, so none was compared.", "The gap in r²SCAN is typically 20 to 30% too narrow, by our tests.", "r²SCAN can choose the wrong magnetic order, or give one to a crystal that really has none."], "caution": "Some of these results are doubtful; see the notes after them.", "values": {"formation_energy_eV_per_atom": -1.992, "energy_above_hull_meV_per_atom": 3, "cohesive_energy_eV_per_atom": 4.96, "band_gap_eV": 1.73, "gap_is_direct": false, "least_direct_gap_eV": 1.78, "density_g_per_cm3": 9.18, "volume_Å3_per_atom": 14.26, "magnetic_order": "ferrimagnetic", "kind_of_order_is_decided_in_this_method": false, "net_moment_μB_per_formula_unit": 7.0, "formation_energy_with_spin_orbit_eV_per_atom": -1.922, "band_gap_with_spin_orbit_eV": 1.72, "dimensions_of_bonding": 3, "is_polar": false, "nearest_neighbours_Å": {"Pb–O": 2.16, "Gd–O": 2.32, "Bi–O": 2.38}, "neighbours": {"Pb1 and Pb2": "6 O at 2.16 Å [PbO₆ octahedron, angles 78 to 102°]", "Gd": "8 O (2 at 2.32, 2 at 2.52 and 4 at 2.54 Å) [distorted GdO₈ cube]", "Bi": "8 O (2 at 2.38 and 6 at 2.57 Å) [BiO₈ cube]", "O1": "3 Gd at 2.32 Å and 1 Bi at 2.38 Å", "O2": "2 Pb at 2.16 Å (124° apart), 1 Gd at 2.52 Å and 1 Bi at 2.57 Å", "O3": "2 Pb at 2.16 Å (124° apart) and 2 Gd at 2.54 Å"}, "shortest_distances_of_other_pairs_Å": {"Pb–Pb": 3.81, "Pb–Gd": 3.81, "Gd–Bi": 3.81, "Pb–Bi": 3.82, "Gd–Gd": 3.82}, "lowest_mixture_of_other_formulas": [{"formula": "Pb2Gd2O7", "space_group": "Fd-3m", "share_of_atoms": 0.75, "formation_energy_eV_per_atom": -2.283, "structure_is_by_analogy": true}, {"formula": "Pb2Bi2O7", "space_group": "Fdd2", "share_of_atoms": 0.25, "formation_energy_eV_per_atom": -1.13, "structure_is_by_analogy": true}], "energy_above_that_mixture_meV_per_atom": 3}, "structure": {"cell": {"a": 7.635, "c": 18.639}, "sites": [["Pb", "3a", 0, 0, 0], ["Pb", "9d", 0.5, 0, 0.5], ["Gd", "9e", 0.5, 0, 0], ["Bi", "3b", 0, 0, 0.5], ["O", "6c", 0, 0, 0.3723], ["O", "18h", 0.1448, 0.8552, 0.1993], ["O", "18h", 0.1464, 0.8536, 0.9483]], "relaxed_in": "r²SCAN", "before_relaxation": {"source": "a guess, made by putting other elements into another crystal's structure, and relaxing or resizing it with learned potentials", "space_group": "R-3m", "cell": {"a": 7.637, "c": 18.652}, "sites": [["Pb", "3a", 0, 0, 0], ["Pb", "9d", 0.5, 0, 0.5], ["Gd", "9e", 0.5, 0, 0], ["Bi", "3b", 0, 0, 0.5], ["O", "6c", 0, 0, 0.3721], ["O", "18h", 0.1454, 0.8546, 0.1992], ["O", "18h", 0.1469, 0.8531, 0.9485]]}}, "notes_on_the_results": {"notes": ["Through its 6 O, Pb1 shares edges with 6 Gd, and corners with 6 Pb (Pb–O–Pb 124°). Through its 6 O, Pb2 shares edges with 4 Gd and 2 Bi, and corners with 6 Pb (Pb–O–Pb 124°). Through its 8 O, Gd shares edges with 6 Pb, 4 Gd and 2 Bi. Through its 8 O, Bi shares edges with 6 Pb and 6 Gd.", "The formation energy is relative to fcc Pb, ferromagnetic hcp Gd, rhombohedral Bi and O₂ molecules.", "The relaxed crystal is itself among the listed phases, one built by analogy with a form of Y₃BiSn₄O₁₄.", "The magnetic order is undecided, since the lowest states are too close to rank with confidence.", "The band gap is indirect, from the zone-boundary point k = (0, 0, 1.5) to Γ. Both edges of the gap belong to the majority spin. The least direct gap within one spin lies at Γ. Here k is in the reciprocal axes of the conventional cell."]}, "run_times": {"relaxation_and_ground_state": ["The learned potential PET-OMat, first guess at the structure, which DFT may not use (22 atoms): 8 s on 4 vCPUs (AMD EPYC).", "r²SCAN single point, 5 runs (22 atoms, spin-polarised): from 16 s (3×3×3 k-mesh, light settings) to 28 s (4×4×4 k-mesh, light settings) on 4 vCPUs (Intel Xeon), summing to 1.8 min.", "r²SCAN single point, 8 runs (spin-polarised): from 12 s (22 atoms, 5×5×5 k-mesh) to 62 s (44 atoms, 64 k-points) on 16 vCPUs (Intel Xeon), summing to 3.6 min.", "r²SCAN relaxation (22 atoms, 3×3×3 k-mesh, spin-polarised, 5 steps): 17 s on 16 vCPUs (Intel Xeon).", "r²SCAN single point with band energies, 3 runs (22 atoms, spin-polarised): from 9 s (3×3×3 k-mesh, bands at 12 k-points) to 52 s (128 k-points, bands at 68 k-points) on 16 vCPUs (Intel Xeon), summing to 1.8 min.", "r²SCAN+SOC single point with band energies (22 atoms, 3×3×3 k-mesh, bands at 12 k-points): 46 s on 16 vCPUs (Intel Xeon).", "Together these used 1.9 vCPU-hours."]}}